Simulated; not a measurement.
{"formula": "Sr2MgF6", "space_group": "I4/mmm", "property": "relaxed structure and formation energy", "method": {"name": "r²SCAN", "program": "dft", "known_error": "On oxides and halides in our tests, it missed measured formation enthalpies by 0.07 eV per atom and volumes by 1% on average. Its competing phases and elements may have used any of our builds. Put on one zero, their energies agreed within 0.13 meV per atom in nine of ten, but about one magnetic run in fifty ended in another state."}, "notes": ["A learned potential took the relaxation's first steps, and DFT finished it. No distortion of lower symmetry was looked for, except any that an order of spins or orbitals brings, so the crystal may be unstable against one.", "The hull is built from a list of measured and predicted phases of these elements, in the same method. Most of those were relaxed by a learned potential and then loosely by DFT, which in a few left the potential's cell as it was.", "A label such as F1 counts that element's sites, in the structure's order.", "The formation energy is relative to fcc Sr (ferromagnetic in r²SCAN, unlike the real metal; the moments lower that metal by about 8 meV per Sr atom), hcp Mg and F₂ molecules.", "Our list of phases has no other structure of this formula, so none was compared.", "The gap of a halide in r²SCAN is typically 25 to 35% too narrow, by our tests."], "structure": {"cell": {"a": 3.896, "c": 15.734}, "sites": [["Sr", "4e", 0, 0, 0.3433], ["Mg", "2a", 0, 0, 0], ["F", "4c", 0, 0.5, 0], ["F", "4d", 0, 0.5, 0.25], ["F", "4e", 0, 0, 0.1225]], "relaxed_in": "r²SCAN", "before_relaxation": {"source": "a calculated one from the Alexandria database", "space_group": "I4/mmm", "cell": {"a": 3.949, "c": 16.071}, "sites": [["Sr", "4e", 0, 0, 0.3423], ["Mg", "2a", 0, 0, 0], ["F", "4c", 0, 0.5, 0], ["F", "4d", 0, 0.5, 0.25], ["F", "4e", 0, 0, 0.122]]}}, "values": {"formation_energy_eV_per_atom": -4.039, "energy_above_hull_meV_per_atom": 66, "cohesive_energy_eV_per_atom": 5.21, "band_gap_eV": 7.68, "gap_is_direct": true, "least_direct_gap_eV": 7.68, "density_g_per_cm3": 4.36, "volume_Å3_per_atom": 13.27, "magnetic_order": "none", "dimensions_of_bonding": 3, "is_polar": false, "nearest_neighbours_Å": {"Mg–F": 1.93, "Sr–F": 2.44}, "neighbours": {"Sr": "12 F (4 at 2.44, 4 at 2.81 and 4 at 3.14 Å) [1 more F at 3.47 Å]", "Mg": "6 F (2 at 1.93 and 4 at 1.95 Å) [MgF₆ octahedron]", "F1": "2 Mg at 1.95 Å (180° apart) and 4 Sr at 3.14 Å", "F2": "4 Sr at 2.44 Å", "F3": "1 Mg at 1.93 Å and 4 Sr at 2.81 Å"}, "shortest_distances_of_other_pairs_Å": {"Sr–Mg": 3.7, "Sr–Sr": 3.9, "Mg–Mg": 3.9}, "lowest_mixture_of_other_formulas": [{"formula": "SrF2", "space_group": "Fm-3m", "share_of_atoms": 0.667, "formation_energy_eV_per_atom": -4.24, "structure_is_from": "the Materials Project"}, {"formula": "MgF2", "space_group": "P4_2/mnm", "share_of_atoms": 0.333, "formation_energy_eV_per_atom": -3.835, "structure_is_from": "the Materials Project"}], "energy_above_that_mixture_meV_per_atom": 66}, "notes_on_the_results": {"notes": ["Through its 12 F, Sr shares faces with 5 Sr and 4 Mg, edges with 4 Sr, and corners with 8 Sr. Through its 6 F, Mg shares faces with 8 Sr, and corners with 4 Mg (Mg–F–Mg 180°).", "No moments survive from a start with parallel spins.", "The band gap is direct, at Γ."]}, "run_times": {"relaxation_and_ground_state": ["The learned potential PET-MAD, first guess at the structure, which DFT may not use (9 atoms): 12 s on 4 vCPUs (AMD EPYC).", "r²SCAN single point, 2 runs (9 atoms): 8 s (64 k-points, spin-polarised) and 8 s (400 k-points) on 4 vCPUs (AMD EPYC).", "r²SCAN relaxation (9 atoms, 64 k-points, 6 steps): 10 s on 4 vCPUs (AMD EPYC).", "r²SCAN single point with band energies, 2 runs (9 atoms, 64 k-points): 6 s (bands at 3 k-points) and 10 s (bands at 60 k-points) on 4 vCPUs (AMD EPYC).", "Together these used 3.6 vCPU-minutes."]}}